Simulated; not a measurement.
{"formula": "Sr3Ga2P4", "space_group": "Pnnm", "property": "refractive index and optical absorption", "method": {"name": "r²SCAN+rVV10 by independent particles, moved to HSE06's gap, without excitons, local fields, phonons or spin–orbit coupling", "program": "dft", "known_error": "In our tests on 54 crystals with direct gaps over 1.2 eV, it missed the refractive index measured below the gap by 3% on average, while Abbe numbers were about a quarter too high, and absorption near the edge was often only half the measured."}, "notes": ["The onsets share the error of HSE06's gap. In our tests on 150 semiconductors to which it gave 1 to 4 eV, HSE06 missed the measured gap by 0.3 eV on average, and was up to about 1 eV too narrow in ionic ones."], "caution": "Some of these results are doubtful; see the notes after them.", "structure": {"cell": {"a": 6.853, "b": 15.832, "c": 4.104}, "sites": [["Sr", "2a", 0, 0, 0], ["Sr", "4g", 0.297, 0.2006, 0], ["Ga", "4g", 0.1258, 0.4176, 0], ["P", "4g", 0.219, 0.5634, 0], ["P", "4g", 0.2601, 0.841, 0]], "relaxed_in": "r²SCAN+rVV10", "starting_structure": "a calculated one from the Open Quantum Materials Database"}, "values": {"refractive_index_at_long_wavelengths": 2.9, "electronic_permittivity": 8.43, "refractive_index_at_589_nm": 3.26, "refractive_index_at_589_nm_by_polarisation": {"along a": 3.04, "along b": 3.3, "along c": 3.44}, "birefringence_at_long_wavelengths": 0.146, "birefringence_at_589_nm": 0.403, "abbe_number": null, "onset_of_direct_absorption_at_1_per_μm_eV": 1.46, "onset_above_band_gap_eV": 0.27, "onset_of_direct_absorption_at_10_per_μm_eV": 2.84, "direct_absorption_at_589_nm_per_μm": 5.1, "efficiency_of_an_ideal_solar_cell_0.5_μm_thick_by_direct_absorption_percent": 27.0}, "ground_state": {"method": "r²SCAN+rVV10", "program": "dft", "energy_above_hull_meV_per_atom": 25, "magnetic_order": "none"}, "notes_on_the_results": {"notes": ["Every transition is moved up by 0.41 eV, which makes the least direct gap 1.19 eV, as in HSE06. That is also its band gap.", "The transition across r²SCAN+rVV10's least direct gap, at Γ, is weak: its Kane energy 2|p|²/m is 0.74 eV, as a mean over polarisations (0.00 along a, 0.00 along b and 2.2 along c). That is summed over the 2 transitions within about 0.03 eV of the lowest. The first transition at that point whose mean Kane energy is 1 eV or more lies 0.28 eV higher.", "Some polarisation reaches 1 per μm at 1.24 eV, and at 1.64 eV all of them do, a spread of 0.41 eV. By axis, it is first reached at 1.49 eV along a, 1.64 eV along b and 1.24 eV along c.", "Up to 8 eV, the mean ε₂, smoothed by 0.1 eV, has a peak of 14 at 4.0 eV.", "Light of 589 nm lies above the direct gap, so the index there is the real part of a complex one, which we haven't tested and which can change fast with the wavelength. The mean index rises by 0.1840 from 656 to 486 nm, for an Abbe number of 12.3, which doesn't count, since the crystal absorbs at or near those wavelengths.", "Sunlight (AM1.5G) offers 40.5 mA/cm² above the band gap of 1.19 eV, of which a film 500 nm thick on a mirror, with no reflection at its front, absorbs 32.9. With only the radiative loss of a perfect absorber with that gap, a film's efficiency would be 27.0%.", "The remaining notes are on the crystal's structure and ground state.", "The crystal lies 25 meV per atom above another structure of this formula, one from the Materials Project in space group C2/c.", "At its size, the gap in r²SCAN+rVV10 is typically 20 to 40% too narrow, by our tests, and can be under half the real one."]}, "run_times": {"this_property": ["HSE06 single point with band energies (18 atoms, 32 k-points, bands at 5 k-points): 26 s on 32 vCPUs (AMD EPYC).", "r²SCAN+rVV10 single point with independent-particle optics (18 atoms, 80 k-points, 40-point k-mesh for the optics, 188 bands, k·p interpolation between the k-points): 33 s on 16 vCPUs (AMD EPYC).", "r²SCAN+rVV10 single point with independent-particle optics (18 atoms, 80 k-points, 1 k-point for the optics, 57 empty bands): 26 s on 16 vCPUs (AMD EPYC).", "Together these used 30 vCPU-minutes."]}}